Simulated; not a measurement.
{"material": "amorphous SiO₂/largely crystalline HfO₂ with an oxide layer of 50% Ga and 50% Sc", "family": "dipole layers between amorphous silica and largely crystalline hafnia", "design": {"dopant": "Ga", "codopant": "Sc", "share": 50}, "added_cations_1e14_per_cm2": {"Ga": 3.63, "Sc": 3.63}, "method": "Learned potentials made this structure. NEP89 quenched the two films, and PET-MAD relaxed them, and then, with every mass set to 25 u, melted the middle of the stack at 5000 K, held it at 3200 K for 4.5 ps, cooled it to 1400 K in 9 ps and then to 100 K, and relaxed it. r²SCAN at 500 eV (PAW, Γ point, dipole correction) then relaxed it for up to 12 steps, towards 0.12 eV/Å. Atoms tagged 0 stayed where the potentials put them, and those tagged 2 moved as one body. The undoped stacks' and crystalline oxides' values were calculated beforehand in the DFT code, with the same PAW files. A threshold shift is the vacuum step of a blank, which is the same stack with a layer of HfO₂, less this stack's.", "check_against_measurements": "This method missed its check: for six elements, differences between mean shifts were 0.32 V off, where 0.25 was allowed and predicting no change gives 0.44. That supports a large change's direction, and not its size. The other quantities are unchecked. No measured shift was compared for Ga. Measured with Sc alone, in other stacks: −0.05 V for a whole film of its oxide, with fixed charge taken out (Adachi et al., ECS Transactions 11(4), 157, 2007).", "limits": "There is no silicon channel, gate metal or fixed charge, and the layer was put at the interface by hand. The potentials have no explicit long-range electrostatics. PET-MAD's energies favour large dipoles more than r²SCAN's do, so it probably exaggerates differences between layers. The slab's free faces can set its gap. The melt's height is fixed by an assumed volume for each oxide, which the added thickness mostly repeats.", "note": "This is one small glass. Its step scatters from glass to glass by 0.6 to 1.2 V, depending on the layer, so only the mean of many is a prediction. A state's shares are as the DFT code divides it among the atoms, and another division would give other shares.", "zero_of_the_shifts": "The blank only adds HfO₂ to HfO₂, which should shift nothing, yet its vacuum step lies 0.26 ± 0.05 V from that of the stack with no layer, for an unknown cause. So the zero of these shifts is unsure by about that much, and those from the blank were mostly more negative than the measured ones. This layer's mean shift is negative from the blank and positive from the stack with no layer, so the calculation doesn't show which way it moves a threshold.", "threshold_shift_of_all_cells_V": {"mean": -0.052, "standard_error": 0.061, "cells": 126, "mean_from_the_stack_with_no_layer": 0.207}, "r2SCAN": {"vacuum_step_hafnia_less_silica_eV": -0.712, "slab_gap_eV": 3.694, "highest_filled_state_shares": {"O": 0.95, "Si": 0.0, "Hf": 0.05, "Sc": 0.0, "Ga": 0.0}, "lowest_empty_state_shares": {"O": 0.46, "Si": 0.02, "Hf": 0.29, "Sc": 0.11, "Ga": 0.12}, "threshold_shift_V": -1.079, "largest_force_left_eV_per_angstrom": 0.107, "dopants": {"Ga": {"effective_coordination_number": 4.15, "oxygen_bond_angstrom": 1.859, "share_of_its_oxygens_on_Si": 0.53, "share_of_its_oxygens_on_Hf": 0.4}, "Sc": {"effective_coordination_number": 4.28, "oxygen_bond_angstrom": 2.051, "share_of_its_oxygens_on_Si": 0.69, "share_of_its_oxygens_on_Hf": 0.25}}, "Si_O_Si_bridges": 37, "oxygens_on_one_Si": 22, "O_O_bonds": 0}, "structure_from_the_learned_potentials": {"cell_angstrom": [10.5, 10.5, 29.0], "elements": "O O Si O Si O Si O O O O Si O Si O O Si O O O O O O Si O O O O Si O O O Si Si Si O O Si O O Si O Si O O Si Si O O Si O Si Si O Si Si O O O O O O O O O O O Si O O Si Si Hf O O Hf O Hf Hf O O O O O O Hf O Hf O O O O O Hf Hf O Hf Hf O O Hf Hf O O Hf Hf Hf O O Hf O Hf O O O O O O Hf Hf O O O Hf O Hf O O O O O O O O O O O O Hf O O O Hf Hf Sc O Ga Ga O O O O O Ga O Sc O Sc Sc O O Ga O O", "tags": "11100011000100101010111111001111011110100100110001010000101110011011010122222211221222221121222212211121121121211122221212121121112111112112112111111111111111111111", "positions_angstrom": [[7.68, 2.936, 10.628], [4.007, 5.215, 10.371], [9.53, 6.704, 10.132], [10.055, 2.446, 9.2], [4.059, 4.326, 6.25], [10.076, 6.903, 8.041], [5.3, 5.027, 11.36], [9.825, 3.001, 18.515], [9.13, 8.247, 6.163], [6.52, 6.773, 8.004], [8.006, 0.011, 6.095], [5.026, 9.654, 11.059], [5.602, 4.932, 6.184], [1.937, 6.441, 5.942], [0.656, 7.302, 9.978], [5.473, 0.71, 6.832], [6.299, 9.807, 16.84], [7.048, 4.171, 8.236], [7.571, 9.874, 15.846], [9.766, 10.467, 7.948], [8.977, 0.32, 10.4], [5.642, 8.374, 10.207], [4.579, 9.102, 12.592], [3.199, 1.317, 9.725], [4.034, 2.74, 9.877], [8.244, 7.699, 9.78], [3.003, 5.303, 5.404], [2.064, 6.485, 7.567], [9.304, 0.133, 11.952], [6.75, 5.866, 17.61], [1.728, 4.045, 9.454], [5.18, 3.665, 12.298], [3.913, 1.186, 6.676], [9.628, 7.651, 12.992], [7.71, 4.288, 9.744], [0.339, 7.291, 13.994], [9.09, 5.169, 9.692], [9.46, 9.825, 6.458], [6.632, 5.23, 10.506], [7.665, 1.368, 8.289], [1.809, 9.397, 6.199], [1.639, 2.217, 16.994], [6.841, 5.403, 7.181], [6.835, 9.361, 8.208], [9.776, 9.166, 12.394], [0.764, 2.964, 10.218], [6.793, 7.977, 9.063], [0.389, 10.054, 5.674], [3.007, 0.001, 5.966], [1.136, 0.771, 16.368], [3.948, 2.685, 5.957], [3.34, 4.142, 9.309], [1.074, 7.456, 8.402], [0.328, 6.162, 5.637], [9.141, 1.09, 8.964], [9.542, 6.713, 6.515], [6.027, 0.391, 11.23], [3.537, 4.511, 7.73], [3.75, 10.404, 10.315], [8.079, 0.651, 12.936], [9.552, 6.596, 11.766], [3.166, 1.264, 8.122], [1.465, 8.93, 7.762], [9.336, 2.841, 14.071], [6.034, 8.74, 18.031], [2.218, 7.992, 5.437], [0.035, 1.116, 12.342], [8.229, 3.625, 14.949], [8.254, 5.712, 6.401], [1.744, 1.633, 10.375], [6.946, 0.243, 7.338], [1.187, 1.086, 13.45], [9.86, 8.854, 23.159], [2.857, 2.357, 21.59], [8.106, 4.761, 23.586], [8.109, 0.947, 22.071], [9.855, 2.359, 21.587], [4.608, 0.947, 22.074], [8.303, 4.666, 18.354], [0.491, 9.264, 19.498], [2.857, 7.605, 21.574], [1.109, 9.999, 23.591], [7.92, 5.736, 19.952], [8.112, 10.003, 23.592], [9.859, 5.078, 21.771], [6.359, 8.856, 23.163], [6.357, 10.332, 21.782], [1.11, 6.193, 22.054], [5.69, 6.849, 14.911], [6.988, 3.163, 18.264], [4.605, 10.002, 23.596], [10.369, 0.369, 17.315], [9.864, 7.605, 21.571], [2.859, 3.61, 23.172], [6.358, 3.614, 23.167], [8.106, 2.317, 23.543], [3.196, 8.721, 16.985], [9.857, 3.611, 23.169], [9.86, 10.332, 21.775], [1.3, 1.102, 19.954], [3.87, 10.262, 14.231], [9.951, 1.138, 19.146], [4.61, 2.315, 23.547], [3.14, 8.04, 18.901], [6.628, 7.218, 19.22], [1.109, 0.946, 22.069], [2.938, 2.103, 18.972], [8.498, 7.93, 18.81], [1.108, 7.557, 23.53], [2.977, 5.884, 18.857], [1.109, 4.755, 23.587], [2.356, 9.487, 19.886], [10.046, 5.615, 17.912], [5.072, 4.021, 15.717], [6.359, 5.078, 21.766], [8.111, 7.563, 23.525], [6.354, 2.358, 21.587], [2.86, 5.075, 21.773], [6.239, 1.695, 19.392], [8.109, 6.196, 22.052], [7.285, 2.31, 15.392], [4.61, 4.76, 23.588], [1.243, 6.442, 19.829], [2.858, 8.854, 23.162], [4.906, 9.65, 15.961], [0.507, 4.05, 16.981], [1.104, 2.312, 23.544], [2.25, 10.471, 13.141], [1.249, 7.845, 16.952], [0.312, 0.838, 14.891], [6.36, 7.608, 21.573], [3.032, 8.112, 14.9], [3.999, 6.706, 17.115], [8.073, 0.924, 19.86], [1.994, 5.308, 16.956], [4.47, 0.975, 20.021], [4.612, 7.562, 23.525], [6.294, 0.789, 17.54], [10.416, 7.518, 18.688], [2.858, 10.33, 21.778], [8.861, 4.158, 16.321], [2.87, 10.445, 18.233], [4.609, 6.194, 22.052], [1.653, 6.511, 15.265], [8.564, 0.734, 14.9], [4.605, 2.562, 18.051], [5.365, 5.773, 16.366], [5.902, 2.632, 16.711], [8.192, 7.621, 13.721], [4.586, 1.572, 14.106], [0.302, 3.703, 11.578], [1.876, 2.572, 13.644], [4.765, 6.159, 19.83], [6.979, 6.346, 13.695], [2.413, 10.428, 15.836], [4.188, 7.145, 13.603], [0.609, 4.681, 14.946], [6.641, 2.01, 11.983], [3.947, 3.492, 14.01], [7.446, 4.644, 14.019], [5.53, 6.254, 12.405], [0.35, 3.718, 13.379], [2.36, 3.945, 19.07], [3.107, 5.514, 14.056]]}, "structure_after_r2SCAN": {"cell_angstrom": [10.5, 10.5, 29.0], "elements": "O O Si O Si O Si O O O O Si O Si O O Si O O O O O O Si O O O O Si O O O Si Si Si O O Si O O Si O Si O O Si Si O O Si O Si Si O Si Si O O O O O O O O O O O Si O O Si Si Hf O O Hf O Hf Hf O O O O O O Hf O Hf O O O O O Hf Hf O Hf Hf O O Hf Hf O O Hf Hf Hf O O Hf O Hf O O O O O O Hf Hf O O O Hf O Hf O O O O O O O O O O O O Hf O O O Hf Hf Sc O Ga Ga O O O O O Ga O Sc O Sc Sc O O Ga O O", "tags": "11100011000100101010111111001111011110100100110001010000101110011011010122222211221222221121222212211121121121211122221212121121112111112112112111111111111111111111", "positions_angstrom": [[7.656, 2.978, 10.658], [3.976, 5.279, 10.302], [9.526, 6.713, 10.119], [10.055, 2.446, 9.2], [4.059, 4.326, 6.25], [10.076, 6.903, 8.041], [5.278, 5.116, 11.28], [9.712, 3.149, 18.298], [9.13, 8.247, 6.163], [6.52, 6.773, 8.004], [8.006, 0.011, 6.095], [5.043, 9.71, 10.996], [5.602, 4.932, 6.184], [1.937, 6.441, 5.942], [0.658, 7.3, 9.973], [5.473, 0.71, 6.832], [6.212, 9.958, 16.66], [7.048, 4.171, 8.236], [7.551, 9.981, 15.766], [9.766, 10.467, 7.948], [8.893, 0.307, 10.358], [5.64, 8.403, 10.183], [4.552, 9.174, 12.5], [3.2, 1.348, 9.716], [4.027, 2.77, 9.87], [8.248, 7.714, 9.764], [3.003, 5.303, 5.404], [2.064, 6.485, 7.567], [9.238, 0.201, 11.907], [6.644, 6.043, 17.403], [1.718, 4.055, 9.393], [5.141, 3.774, 12.219], [3.913, 1.186, 6.676], [9.56, 7.75, 12.935], [7.702, 4.306, 9.745], [0.255, 7.425, 13.951], [9.082, 5.183, 9.676], [9.46, 9.825, 6.458], [6.624, 5.289, 10.45], [7.665, 1.368, 8.289], [1.809, 9.397, 6.199], [1.56, 2.365, 16.781], [6.841, 5.403, 7.181], [6.835, 9.361, 8.208], [9.758, 9.249, 12.331], [0.761, 2.993, 10.185], [6.793, 7.977, 9.063], [0.389, 10.054, 5.674], [3.007, 0.001, 5.966], [1.078, 0.914, 16.167], [3.948, 2.685, 5.957], [3.326, 4.16, 9.294], [1.074, 7.456, 8.402], [0.328, 6.162, 5.637], [9.141, 1.09, 8.964], [9.542, 6.713, 6.515], [6.016, 0.462, 11.202], [3.537, 4.511, 7.73], [3.756, 10.43, 10.265], [8.05, 0.72, 12.916], [9.526, 6.64, 11.753], [3.166, 1.264, 8.122], [1.465, 8.93, 7.762], [9.291, 2.943, 13.958], [5.862, 8.912, 17.849], [2.218, 7.992, 5.437], [-0.041, 1.234, 12.173], [8.146, 3.75, 14.759], [8.254, 5.712, 6.401], [1.75, 1.674, 10.364], [6.946, 0.243, 7.338], [1.138, 1.209, 13.252], [9.758, 9.037, 22.913], [2.754, 2.54, 21.344], [8.003, 4.944, 23.34], [8.006, 1.13, 21.825], [9.752, 2.542, 21.341], [4.505, 1.13, 21.828], [8.19, 4.853, 18.118], [0.365, 9.462, 19.223], [2.754, 7.788, 21.328], [1.006, 10.182, 23.345], [7.835, 5.938, 19.72], [8.009, 10.186, 23.346], [9.756, 5.26, 21.525], [6.256, 9.039, 22.917], [6.254, 10.514, 21.536], [1.007, 6.375, 21.808], [5.606, 6.979, 14.746], [6.903, 3.328, 18.033], [4.502, 10.185, 23.35], [10.234, 0.571, 17.047], [9.761, 7.788, 21.325], [2.756, 3.793, 22.926], [6.255, 3.796, 22.921], [8.003, 2.5, 23.297], [3.155, 8.886, 16.804], [9.754, 3.794, 22.923], [9.757, 10.514, 21.529], [1.182, 1.281, 19.721], [3.806, 10.394, 14.045], [9.836, 1.288, 18.931], [4.507, 2.498, 23.301], [3.084, 8.209, 18.706], [6.507, 7.393, 19.018], [1.006, 1.129, 21.823], [2.833, 2.277, 18.775], [8.356, 8.131, 18.552], [1.006, 7.739, 23.284], [2.852, 6.052, 18.668], [1.006, 4.938, 23.341], [2.228, 9.631, 19.661], [9.937, 5.795, 17.694], [4.992, 4.164, 15.517], [6.256, 5.261, 21.52], [8.008, 7.746, 23.279], [6.251, 2.541, 21.341], [2.757, 5.258, 21.527], [6.133, 1.888, 19.174], [8.006, 6.379, 21.806], [7.197, 2.439, 15.196], [4.507, 4.942, 23.342], [1.123, 6.651, 19.601], [2.755, 9.036, 22.916], [4.859, 9.784, 15.739], [0.414, 4.198, 16.832], [1.001, 2.495, 23.298], [2.215, 10.612, 12.924], [1.189, 8.017, 16.781], [0.281, 0.942, 14.682], [6.258, 7.791, 21.327], [2.968, 8.252, 14.724], [3.869, 6.838, 16.894], [7.96, 1.103, 19.63], [1.89, 5.456, 16.815], [4.37, 1.156, 19.784], [4.509, 7.745, 23.279], [6.155, 0.956, 17.318], [10.267, 7.699, 18.456], [2.756, 10.513, 21.532], [8.752, 4.328, 16.121], [2.745, 10.611, 18.024], [4.506, 6.377, 21.806], [1.618, 6.653, 15.144], [8.57, 0.857, 14.875], [4.498, 2.77, 17.848], [5.254, 5.913, 16.184], [5.803, 2.775, 16.501], [8.112, 7.749, 13.628], [4.563, 1.694, 13.919], [0.296, 3.811, 11.487], [1.824, 2.69, 13.482], [4.659, 6.305, 19.604], [6.909, 6.465, 13.557], [2.366, 10.581, 15.64], [4.102, 7.256, 13.433], [0.558, 4.813, 14.813], [6.576, 2.086, 12.02], [3.856, 3.623, 13.856], [7.404, 4.751, 13.779], [5.483, 6.381, 12.269], [0.287, 3.847, 13.278], [2.203, 4.102, 18.87], [3.04, 5.622, 13.893]]}, "run_times": ["melt and quench of 2 cells with the learned potential PET-MAD, 64 runs (164 atoms): 2,582 to 6,351 s each on 4 vCPUs (AMD EPYC, Intel Xeon).", "r²SCAN relaxation, 127 runs (164 atoms): 113 to 1,102 s each on 16 vCPUs (AMD EPYC, Intel Xeon).", "HSE06 single point, 4 runs (164 atoms): 692 to 893 s each on 16 vCPUs (AMD EPYC, Intel Xeon)."]}